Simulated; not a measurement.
{"formula": "Sr3GaO", "space_group": "Pm-3m", "property": "phonon-limited electrical resistivity", "method": {"name": "An attempt at harmonic phonons and their coupling to each spin's electrons by linear response in PBEsol, without spin–orbit coupling", "program": "dft", "known_error": "It leaves out magnons and disorder of the spins, and in our tests it gave 0.24 to 0.79 times the measured resistivities of seven magnets that are ordered at 300 K, and Fe's current a polarisation of 21%, against 77% measured in a film (arXiv:2412.20531)."}, "notes": ["It's in PBEsol since we don't run r²SCAN's linear response on magnets.", "The remaining notes are on the crystal's structure and ground state.", "r²SCAN+rVV10 can give a metal moments that are too large, or that the real one lacks, and can choose the wrong order."], "caution": "The crystal's structure or ground state is in some doubt; see the notes after the results.", "values": {"resistivity_300K_microohm_cm": null}, "structure": {"cell": {"a": 5.099}, "sites": [["Sr", "3c", 0, 0.5, 0.5], ["Ga", "1a", 0, 0, 0], ["O", "1b", 0.5, 0.5, 0.5]], "relaxed_in": "r²SCAN+rVV10", "starting_structure": "a calculated one from the Alexandria database"}, "ground_state": {"method": "r²SCAN+rVV10", "program": "dft", "energy_above_hull_meV_per_atom": 21, "magnetic_order": "antiferromagnetic"}, "notes_on_the_results": {"notes": ["No value is given. PBEsol loses its moments, so the response would be of another state than the ground state's. Either state may be the real one.", "The remaining notes are on the crystal's structure and ground state.", "In its magnetic order, a distortion strains the crystal by up to 1.4% and shifts atoms by up to 0.01 Å, which is averaged out in the structure that is given."]}, "run_times": {"this_property": ["PBEsol single point, 2 runs (20 atoms): 27 s (196 k-points) and 50 s (32 k-points, spin-polarised) on 4 vCPUs (Intel Xeon).", "PBEsol single point (20 atoms, 196 k-points, spin-polarised): 14 s on 16 vCPUs (AMD EPYC).", "PBEsol relaxation (20 atoms, 72 k-points, 6 steps): 9 s on 16 vCPUs (AMD EPYC).", "Together these used 11 vCPU-minutes."]}}